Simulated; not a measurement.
{"formula": "Fe4NiIr7", "space_group": "P-3m1", "property": "Mössbauer parameters", "of": {"nucleus": "193Ir"}, "method": {"name": "r²SCAN", "program": "dft", "known_error": "These runs use the DFT code's usual PAW data, as the ground state did."}, "notes": ["The hyperfine field rests on the calculated magnetic order, leaves out its orbital and dipolar parts, which can be as large, and isn't given as a value. It has hardly been tested at this nucleus, and may be several times off.", "Spin–orbit coupling is left out, which can move the gradients at and beside Ir. In our tests it moved some heavy elements' by next to nothing, and Bi's in Bi₂Se₃ by over half.", "The gradients are those of the magnetic state, whose order, uneven filling of the orbitals or slight distortion can give a site a gradient or an asymmetry that the structure's symmetry forbids.", "A range runs over a site's atoms, which the magnetic state makes differ.", "The remaining notes are on the crystal's structure and ground state.", "r²SCAN puts the magnetic metals Cr, Fe and Co too low in energy beside many of their compounds, so one that has been made can seem unstable, most of all where that element is among its competing phases.", "r²SCAN can give a metal moments that are too large, or that the real one lacks, and can choose the wrong order."], "caution": "Some of these results are doubtful; see the notes after them.", "structure": {"cell": {"a": 2.691, "c": 25.615}, "sites": [["Fe", "2d", "1/3", "2/3", 0.1636], ["Fe", "2d", "1/3", "2/3", 0.4173], ["Ni", "1a", 0, 0, 0], ["Ir", "1b", 0, 0, 0.5], ["Ir", "2c", 0, 0, 0.2453], ["Ir", "2d", "1/3", "2/3", 0.6646], ["Ir", "2d", "1/3", "2/3", 0.9186]], "relaxed_in": "r²SCAN", "starting_structure": "a calculated one from the Alexandria database"}, "values": {"sites": {"Ir1": {"isomer_shift_mm_per_s": 0.67, "quadrupole_splitting_mm_per_s": 0.94, "Vzz_1e21_V_per_m2": 6.08, "asymmetry": 0, "Vzz_axis": "along c", "contact_hyperfine_field_T": null}, "Ir2": {"isomer_shift_mm_per_s": {"from": 0.35, "to": 0.37}, "quadrupole_splitting_mm_per_s": {"from": -0.11, "to": 0.01}, "contact_hyperfine_field_T": null}, "Ir3": {"isomer_shift_mm_per_s": 0.34, "quadrupole_splitting_mm_per_s": {"from": -0.19, "to": -0.08}, "contact_hyperfine_field_T": null}, "Ir4": {"isomer_shift_mm_per_s": {"from": 0.54, "to": 0.64}, "quadrupole_splitting_mm_per_s": {"from": -0.43, "to": 0.86}, "Vzz_1e21_V_per_m2": {"from": -2.82, "to": 5.56}, "asymmetry": 0, "Vzz_axis": "along c", "contact_hyperfine_field_T": null}}, "mean_isomer_shift_mm_per_s": 0.47}, "ground_state": {"method": "r²SCAN", "program": "dft", "energy_above_hull_meV_per_atom": 91, "magnetic_order": "ferrimagnetic"}, "notes_on_the_results": {"notes": ["The parameters are for atoms at rest. Velocities are for the γ ray of 73 keV. The splitting has the sign of eQVzz, for the ground level's tabulated quadrupole moment Q of +751 mb (Stone, IAEA, INDC(NDS)-0833, 2021). A site's number counts its element's sites in the structure's order.", "At Ir1 the calculation gives a contact hyperfine field of +0.2 T, counted as positive along the crystal's net spin moment.", "At Ir2, a coarser mesh of k-points changes the quadrupole splitting by 0.06 mm/s.", "So its gradient, in 10²¹ V/m², isn't given as a value: Vzz = −0.70 to +0.04 along c and η = 0.", "At Ir2 the calculation gives a contact hyperfine field of −34.1 to +33.3 T, counted as positive along the crystal's net spin moment.", "At Ir3, a coarser mesh of k-points changes the quadrupole splitting by 0.06 mm/s.", "So its gradient, in 10²¹ V/m², isn't given as a value: Vzz = −1.26 to −0.51 along c and η = 0.", "At Ir3 the calculation gives a contact hyperfine field of −34.2 to +33.5 T, counted as positive along the crystal's net spin moment.", "At Ir4 the calculation gives a contact hyperfine field of −49.7 to +22.0 T, counted as positive along the crystal's net spin moment.", "By Löwdin's projections in the DFT code, Ir1's d orbitals hold 8.03 electrons, and dxy + dx²−y² − (dxz + dyz)/2 − dz² is −0.20, with z along the axis of Vzz; Ir3's d orbitals hold 7.96 electrons, and dxy + dx²−y² − (dxz + dyz)/2 − dz² is −0.19, with z along the axis of Vzz; Ir4's d orbitals hold 8.00 electrons, and dxy + dx²−y² − (dxz + dyz)/2 − dz² is −0.19, with z along the axis of Vzz. These counts move charge from anions to cations, so they compare only between sites with like neighbours, and to about 0.03 electron. A positive imbalance makes Vzz more positive, but uneven p orbitals, which aren't counted, often outweigh it.", "The isomer shift is against Ir metal, from the density at the nucleus by a straight line that is fitted to the measured shifts of 7 sites. So few sites make the known error itself unsure, and five of them are complex ions, which we calculated in salts of our own choice.", "The remaining notes are on the crystal's structure and ground state.", "In its magnetic order, a distortion shifts atoms by up to 0.02 Å, which is averaged out in the structure that is given."]}, "run_times": {"this_property": ["r²SCAN single point with electric field gradients (12 atoms, 1,152 k-points, spin-polarised): 3.6 min on 16 vCPUs (Intel Xeon).", "r²SCAN single point with electric field gradients on a coarser k-mesh as a check (12 atoms, 648 k-points, spin-polarised): 5.4 min on 4 vCPUs (Intel Xeon).", "r²SCAN single point (12 atoms, 648 k-points, spin-polarised): 2.3 min on 16 vCPUs (Intel Xeon).", "Together these used 1.9 vCPU-hours."]}}